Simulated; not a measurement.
{"material": "amorphous Ga₀.₈La₀.₂O₁.₅ on 4H-SiC", "family": "amorphous insulators on GaN and silicon carbide", "design": {"channel": "4H-SiC", "host": "Ga", "guest": "La", "share": 0.2, "nitrogen": 0}, "what": "one periodic stack of amorphous Ga₀.₈La₀.₂O₁.₅ and 4H-SiC(0001), with two interfaces", "formula": "Ga35La9C120H24O78Si120", "method": "Quenched from the melt with the learned potential PET-MAD, and partly relaxed in r²SCAN with the channel's inner planes held. The barriers use this stack's line-up, HSE06 edges for the channel, and dielectric-dependent PBE0 edges for the vibrating glass. The channel is two mirrored halves, whose backs are capped with hydrogen and face each other across a gap.", "check_against_measurements": {"summary": "Barriers for holes were compared with 18 photoemission values from three groups, mostly of simple oxides on GaN. A change of insulator within one group's values was 0.63 eV off, against 1.03 eV for predicting no change, but among the metal oxides alone it was hardly better than predicting no change. Barriers for electrons failed the same check (1.6 eV off, no better than no change), and oxynitrides, the interface's own dipole and the other properties are unchecked.", "properties": {"barrier for holes": {"bar": "missed, with an error in a change of 0.63 eV, where 0.5 was allowed and predicting no change gives 1.03", "least_change_taken_as_resolved": "0.65 eV"}}, "failed": {"barrier for electrons": "an error in a change of 1.63 eV, against a bar of 0.50 and 1.60 for predicting no change"}}, "known_limit": "Against 12 measured cases on GaN and SiC, ten of this method's conduction edges were within about 0.8 eV, as often high as low. MgO's was about 3 eV too low, and that of an oxide of Al and Ti 1.5 eV too high. So a change in the barrier for electrons between insulators was no better than predicting none.", "caveats": ["By our own rule, a cell is partly crystallised if its cations' strongest Bragg peak is over half a perfect crystal's. Glassy ones have 0.15 to 0.4 of it, and some lie between.", "The hybrid's gaps of these glasses can miss those of real films by about 2 eV either way. Silica's is 9.9 eV against a measured 8.9 (Afanas'ev and Stesmans, 2000), and MgO's barriers on GaN are 2.3 eV for holes and 0.1 for electrons, against a measured 1.2 and 2.8 (Supardan and colleagues, 2019)."], "quench_ps": 14.1, "partly_crystallised": false, "strongest_bragg_peak_of_the_cations": 0.182, "barriers_ev": {"electrons": -1.029, "holes": 2.945}, "r2scan_gap_at_one_k_point_ev": 1.536, "largest_force_left_ev_angstrom": 0.084, "structure_from_learned_potential": {"lattice_angstrom": [[9.228, 5.328, 0.0], [-9.228, 5.328, 0.0], [0.0, 0.0, 45.542]], "sites_fractional": [["Si", 0.9984, 0.5012, 0.6013], ["Si", 0.1732, 0.8384, 0.6017], ["Si", 0.0023, 0.0013, 0.6037], ["Si", 0.1655, 0.3346, 0.6013], ["Si", 0.3337, 0.6679, 0.6017], ["Si", 0.3364, 0.1736, 0.6019], ["Si", 0.5025, 0.5032, 0.6009], ["Si", 0.6654, 0.8316, 0.6031], ["Si", 0.5008, 0.0045, 0.5995], ["Si", 0.666, 0.3333, 0.6019], ["Si", 0.8304, 0.6701, 0.6025], ["Si", 0.8324, 0.167, 0.6011], ["C", 0.1672, 0.6677, 0.5881], ["C", 0.3346, 0.0055, 0.5873], ["C", 0.1669, 0.1687, 0.5883], ["C", 0.3336, 0.5016, 0.5883], ["C", 0.4996, 0.8346, 0.5882], ["C", 0.5024, 0.337, 0.5875], ["C", 0.6666, 0.6687, 0.5873], ["C", 0.8335, 0.9996, 0.5892], ["C", 0.6681, 0.1692, 0.5871], ["C", 0.8322, 0.5024, 0.5887], ["C", 0.0019, 0.8342, 0.589], ["C", 0.9992, 0.3345, 0.5877], ["Si", 0.1667, 0.6668, 0.5465], ["Si", 0.333, 0.001, 0.5462], ["Si", 0.1664, 0.1667, 0.5468], ["Si", 0.3333, 0.5003, 0.5465], ["Si", 0.5, 0.8332, 0.5466], ["Si", 0.5005, 0.3339, 0.5464], ["Si", 0.6669, 0.6671, 0.5464], ["Si", 0.8334, 0.9995, 0.5472], ["Si", 0.667, 0.1673, 0.5461], ["Si", 0.8329, 0.5006, 0.5468], ["Si", 0.0002, 0.8335, 0.5471], ["Si", 0.9998, 0.3333, 0.5463], ["C", 0.1667, 0.5, 0.5327], ["C", 0.3333, 0.8333, 0.5327], ["C", 0.1667, 1.0, 0.5327], ["C", 0.3333, 0.3333, 0.5327], ["C", 0.5, 0.6667, 0.5327], ["C", 0.5, 0.1667, 0.5327], ["C", 0.6667, 0.5, 0.5327], ["C", 0.8333, 0.8333, 0.5327], ["C", 0.6667, 1.0, 0.5327], ["C", 0.8333, 0.3333, 0.5327], ["C", 0.0, 0.6667, 0.5327], ["C", 0.0, 0.1667, 0.5327], ["Si", 0.1667, 0.5, 0.4912], ["Si", 0.3333, 0.8333, 0.4912], ["Si", 0.1667, 1.0, 0.4912], ["Si", 0.3333, 0.3333, 0.4912], ["Si", 0.5, 0.6667, 0.4912], ["Si", 0.5, 0.1667, 0.4912], ["Si", 0.6667, 0.5, 0.4912], ["Si", 0.8333, 0.8333, 0.4912], ["Si", 0.6667, 1.0, 0.4912], ["Si", 0.8333, 0.3333, 0.4912], ["Si", 0.0, 0.6667, 0.4912], ["Si", 0.0, 0.1667, 0.4912], ["C", 0.1667, 0.6667, 0.4773], ["C", 0.3333, 0.0, 0.4773], ["C", 0.1667, 0.1667, 0.4773], ["C", 0.3333, 0.5, 0.4773], ["C", 0.5, 0.8333, 0.4773], ["C", 0.5, 0.3333, 0.4773], ["C", 0.6667, 0.6667, 0.4773], ["C", 0.8333, 0.0, 0.4773], ["C", 0.6667, 0.1667, 0.4773], ["C", 0.8333, 0.5, 0.4773], ["C", 0.0, 0.8333, 0.4773], ["C", 0.0, 0.3333, 0.4773], ["Si", 0.1667, 0.6667, 0.4359], ["Si", 0.3333, 0.0, 0.4359], ["Si", 0.1667, 0.1667, 0.4359], ["Si", 0.3333, 0.5, 0.4359], ["Si", 0.5, 0.8333, 0.4359], ["Si", 0.5, 0.3333, 0.4359], ["Si", 0.6667, 0.6667, 0.4359], ["Si", 0.8333, 0.0, 0.4359], ["Si", 0.6667, 0.1667, 0.4359], ["Si", 0.8333, 0.5, 0.4359], ["Si", 0.0, 0.8333, 0.4359], ["Si", 0.0, 0.3333, 0.4359], ["C", 1.0, 0.5, 0.4222], ["C", 0.1667, 0.8333, 0.4222], ["C", 0.0, 0.0, 0.4222], ["C", 0.1667, 0.3333, 0.4222], ["C", 0.3333, 0.6667, 0.4222], ["C", 0.3333, 0.1667, 0.4222], ["C", 0.5, 0.5, 0.4222], ["C", 0.6667, 0.8333, 0.4222], ["C", 0.5, 1.0, 0.4222], ["C", 0.6667, 0.3333, 0.4222], ["C", 0.8333, 0.6667, 0.4222], ["C", 0.8333, 0.1667, 0.4222], ["Si", 1.0, 0.5, 0.3806], ["Si", 0.1667, 0.8333, 0.3806], ["Si", 0.0, 0.0, 0.3806], ["Si", 0.1667, 0.3333, 0.3806], ["Si", 0.3333, 0.6667, 0.3806], ["Si", 0.3333, 0.1667, 0.3806], ["Si", 0.5, 0.5, 0.3806], ["Si", 0.6667, 0.8333, 0.3806], ["Si", 0.5, 1.0, 0.3806], ["Si", 0.6667, 0.3333, 0.3806], ["Si", 0.8333, 0.6667, 0.3806], ["Si", 0.8333, 0.1667, 0.3806], ["C", 0.1667, 0.6667, 0.3667], ["C", 0.3333, 0.0, 0.3667], ["C", 0.1667, 0.1667, 0.3667], ["C", 0.3333, 0.5, 0.3667], ["C", 0.5, 0.8333, 0.3667], ["C", 0.5, 0.3333, 0.3667], ["C", 0.6667, 0.6667, 0.3667], ["C", 0.8333, 0.0, 0.3667], ["C", 0.6667, 0.1667, 0.3667], ["C", 0.8333, 0.5, 0.3667], ["C", 0.0, 0.8333, 0.3667], ["C", 0.0, 0.3333, 0.3667], ["H", 0.1667, 0.6667, 0.3432], ["H", 0.3333, 0.0, 0.3432], ["H", 0.1667, 0.1667, 0.3432], ["H", 0.3333, 0.5, 0.3432], ["H", 0.5, 0.8333, 0.3432], ["H", 0.5, 0.3333, 0.3432], ["H", 0.6667, 0.6667, 0.3432], ["H", 0.8333, 0.0, 0.3432], ["H", 0.6667, 0.1667, 0.3432], ["H", 0.8333, 0.5, 0.3432], ["H", 0.0, 0.8333, 0.3432], ["H", 0.0, 0.3333, 0.3432], ["Si", 0.9959, 0.4934, 0.0001], ["Si", 0.1643, 0.8365, 0.0018], ["Si", 0.9944, 0.9971, 0.9996], ["Si", 0.1669, 0.3317, 0.9976], ["Si", 0.3307, 0.6714, 0.9978], ["Si", 0.332, 0.1671, 0.0008], ["Si", 0.502, 0.5037, 0.9977], ["Si", 0.6642, 0.8348, 0.9991], ["Si", 0.4984, 0.0017, 0.0012], ["Si", 0.6626, 0.3323, 0.9995], ["Si", 0.8368, 0.6656, 0.9986], ["Si", 0.8277, 0.1659, 0.0001], ["C", 0.1635, 0.6663, 0.0132], ["C", 0.3326, 0.0015, 0.0146], ["C", 0.1642, 0.1656, 0.0132], ["C", 0.3327, 0.5025, 0.0112], ["C", 0.4978, 0.8335, 0.0134], ["C", 0.4978, 0.336, 0.0133], ["C", 0.6685, 0.6686, 0.0122], ["C", 0.8292, 0.9999, 0.0136], ["C", 0.6642, 0.1675, 0.0144], ["C", 0.8308, 0.4979, 0.0135], ["C", 0.997, 0.8329, 0.0143], ["C", 0.9995, 0.329, 0.0133], ["Si", 0.1663, 0.6663, 0.0549], ["Si", 0.3334, 0.0005, 0.0557], ["Si", 0.166, 0.1668, 0.0549], ["Si", 0.3332, 0.5005, 0.054], ["Si", 0.4996, 0.833, 0.055], ["Si", 0.4998, 0.3344, 0.0549], ["Si", 0.6671, 0.6669, 0.0544], ["Si", 0.8325, 0.9999, 0.0551], ["Si", 0.6666, 0.1671, 0.0555], ["Si", 0.8328, 0.4998, 0.0549], ["Si", 0.999, 0.833, 0.0554], ["Si", 0.0002, 0.3323, 0.0549], ["C", 0.1667, 0.5, 0.069], ["C", 0.3333, 0.8333, 0.069], ["C", 0.1667, 1.0, 0.069], ["C", 0.3333, 0.3333, 0.069], ["C", 0.5, 0.6667, 0.069], ["C", 0.5, 0.1667, 0.069], ["C", 0.6667, 0.5, 0.069], ["C", 0.8333, 0.8333, 0.069], ["C", 0.6667, 1.0, 0.069], ["C", 0.8333, 0.3333, 0.069], ["C", 0.0, 0.6667, 0.069], ["C", 0.0, 0.1667, 0.069], ["Si", 0.1667, 0.5, 0.1106], ["Si", 0.3333, 0.8333, 0.1106], ["Si", 0.1667, 1.0, 0.1106], ["Si", 0.3333, 0.3333, 0.1106], ["Si", 0.5, 0.6667, 0.1106], ["Si", 0.5, 0.1667, 0.1106], ["Si", 0.6667, 0.5, 0.1106], ["Si", 0.8333, 0.8333, 0.1106], ["Si", 0.6667, 1.0, 0.1106], ["Si", 0.8333, 0.3333, 0.1106], ["Si", 0.0, 0.6667, 0.1106], ["Si", 0.0, 0.1667, 0.1106], ["C", 0.1667, 0.6667, 0.1244], ["C", 0.3333, 0.0, 0.1244], ["C", 0.1667, 0.1667, 0.1244], ["C", 0.3333, 0.5, 0.1244], ["C", 0.5, 0.8333, 0.1244], ["C", 0.5, 0.3333, 0.1244], ["C", 0.6667, 0.6667, 0.1244], ["C", 0.8333, 0.0, 0.1244], ["C", 0.6667, 0.1667, 0.1244], ["C", 0.8333, 0.5, 0.1244], ["C", 0.0, 0.8333, 0.1244], ["C", 0.0, 0.3333, 0.1244], ["Si", 0.1667, 0.6667, 0.1659], ["Si", 0.3333, 0.0, 0.1659], ["Si", 0.1667, 0.1667, 0.1659], ["Si", 0.3333, 0.5, 0.1659], ["Si", 0.5, 0.8333, 0.1659], ["Si", 0.5, 0.3333, 0.1659], ["Si", 0.6667, 0.6667, 0.1659], ["Si", 0.8333, 0.0, 0.1659], ["Si", 0.6667, 0.1667, 0.1659], ["Si", 0.8333, 0.5, 0.1659], ["Si", 0.0, 0.8333, 0.1659], ["Si", 0.0, 0.3333, 0.1659], ["C", 1.0, 0.5, 0.1796], ["C", 0.1667, 0.8333, 0.1796], ["C", 0.0, 0.0, 0.1796], ["C", 0.1667, 0.3333, 0.1796], ["C", 0.3333, 0.6667, 0.1796], ["C", 0.3333, 0.1667, 0.1796], ["C", 0.5, 0.5, 0.1796], ["C", 0.6667, 0.8333, 0.1796], ["C", 0.5, 1.0, 0.1796], ["C", 0.6667, 0.3333, 0.1796], ["C", 0.8333, 0.6667, 0.1796], ["C", 0.8333, 0.1667, 0.1796], ["Si", 1.0, 0.5, 0.2211], ["Si", 0.1667, 0.8333, 0.2211], ["Si", 0.0, 0.0, 0.2211], ["Si", 0.1667, 0.3333, 0.2211], ["Si", 0.3333, 0.6667, 0.2211], ["Si", 0.3333, 0.1667, 0.2211], ["Si", 0.5, 0.5, 0.2211], ["Si", 0.6667, 0.8333, 0.2211], ["Si", 0.5, 1.0, 0.2211], ["Si", 0.6667, 0.3333, 0.2211], ["Si", 0.8333, 0.6667, 0.2211], ["Si", 0.8333, 0.1667, 0.2211], ["C", 0.1667, 0.6667, 0.235], ["C", 0.3333, 0.0, 0.235], ["C", 0.1667, 0.1667, 0.235], ["C", 0.3333, 0.5, 0.235], ["C", 0.5, 0.8333, 0.235], ["C", 0.5, 0.3333, 0.235], ["C", 0.6667, 0.6667, 0.235], ["C", 0.8333, 0.0, 0.235], ["C", 0.6667, 0.1667, 0.235], ["C", 0.8333, 0.5, 0.235], ["C", 0.0, 0.8333, 0.235], ["C", 0.0, 0.3333, 0.235], ["H", 0.1667, 0.6667, 0.2585], ["H", 0.3333, 0.0, 0.2585], ["H", 0.1667, 0.1667, 0.2585], ["H", 0.3333, 0.5, 0.2585], ["H", 0.5, 0.8333, 0.2585], ["H", 0.5, 0.3333, 0.2585], ["H", 0.6667, 0.6667, 0.2585], ["H", 0.8333, 0.0, 0.2585], ["H", 0.6667, 0.1667, 0.2585], ["H", 0.8333, 0.5, 0.2585], ["H", 0.0, 0.8333, 0.2585], ["H", 0.0, 0.3333, 0.2585], ["Ga", 0.7182, 0.3587, 0.7853], ["Ga", 0.9468, 0.8946, 0.8152], ["O", 0.2656, 0.275, 0.8195], ["O", 0.4699, 0.6358, 0.6883], ["Ga", 0.0775, 0.5192, 0.813], ["Ga", 0.7372, 0.5459, 0.7231], ["O", 0.9433, 0.051, 0.8351], ["O", 0.8486, 0.6539, 0.7586], ["O", 0.3948, 0.886, 0.86], ["Ga", 0.6423, 0.1414, 0.6641], ["O", 0.5811, 0.4782, 0.8898], ["Ga", 0.5008, 0.8483, 0.9424], ["O", 0.9463, 0.7097, 0.894], ["O", 0.2123, 0.3086, 0.8786], ["O", 0.2475, 0.5844, 0.7956], ["O", 0.5315, 0.6253, 0.8029], ["O", 0.5011, 0.7293, 0.9108], ["O", 0.3337, 0.6958, 0.9617], ["Ga", 0.6626, 0.6835, 0.6646], ["O", 0.8114, 0.1623, 0.9636], ["Ga", 0.2223, 0.8583, 0.8407], ["O", 0.3288, 0.9909, 0.8126], ["O", 0.6011, 0.018, 0.9144], ["O", 0.5077, 0.1929, 0.6847], ["O", 0.9795, 0.3867, 0.7423], ["O", 0.3506, 0.363, 0.6831], ["O", 0.2921, 0.8924, 0.913], ["O", 0.1985, 0.8428, 0.6373], ["O", 0.0158, 0.0038, 0.639], ["Ga", 0.6664, 0.1827, 0.9423], ["O", 0.1584, 0.3441, 0.6377], ["O", 0.5599, 0.1656, 0.8589], ["O", 0.9927, 0.497, 0.6376], ["O", 0.1009, 0.9287, 0.8513], ["O", 0.156, 0.0571, 0.9151], ["Ga", 0.9082, 0.6354, 0.8554], ["O", 0.6488, 0.3178, 0.964], ["O", 0.7269, 0.0673, 0.7409], ["O", 0.0746, 0.4897, 0.8958], ["O", 0.5291, 0.9124, 0.8007], ["Ga", 0.8942, 0.3524, 0.8806], ["O", 0.9164, 0.5689, 0.713], ["La", 0.3005, 0.1524, 0.7824], ["Ga", 0.5175, 0.0541, 0.825], ["O", 0.5494, 0.9498, 0.6841], ["O", 0.3841, 0.2777, 0.7359], ["Ga", 0.6812, 0.6228, 0.7809], ["O", 0.7773, 0.8479, 0.7879], ["O", 0.6526, 0.5151, 0.6853], ["La", 0.0062, 0.6887, 0.6702], ["O", 0.6092, 0.1659, 0.7907], ["La", 0.1699, 0.1112, 0.6768], ["Ga", 0.3123, 0.6471, 0.7597], ["Ga", 0.1979, 0.4733, 0.8718], ["O", 0.5015, 0.0104, 0.6355], ["O", 0.0663, 0.977, 0.7832], ["Ga", 0.8163, 0.0018, 0.8674], ["O", 0.5967, 0.5756, 0.7414], ["O", 0.504, 0.5048, 0.6374], ["O", 0.9789, 0.9903, 0.9643], ["O", 0.8504, 0.6651, 0.9626], ["Ga", 0.8051, 0.2521, 0.7267], ["O", 0.1722, 0.3213, 0.9612], ["O", 0.3325, 0.163, 0.9644], ["Ga", 0.4577, 0.0308, 0.8923], ["O", 0.8273, 0.7082, 0.8299], ["O", 0.6057, 0.4307, 0.797], ["Ga", 0.9736, 0.3367, 0.659], ["La", 0.9102, 0.939, 0.7405], ["O", 0.6865, 0.3341, 0.7403], ["O", 0.0594, 0.3793, 0.8401], ["O", 0.8928, 0.1817, 0.882], ["O", 0.768, 0.3268, 0.9115], ["O", 0.8117, 0.2611, 0.6865], ["Ga", 0.2426, 0.8671, 0.7245], ["Ga", 0.6212, 0.8163, 0.8112], ["O", 0.8278, 0.1784, 0.6372], ["Ga", 0.4978, 0.2064, 0.7242], ["Ga", 0.112, 0.3595, 0.7217], ["Ga", 0.4738, 0.7737, 0.8742], ["O", 0.5001, 0.006, 0.9646], ["O", 0.049, 0.1674, 0.7166], ["Ga", 0.3782, 0.8477, 0.6597], ["O", 0.916, 0.477, 0.7895], ["O", 0.3488, 0.1942, 0.6375], ["Ga", 0.6324, 0.3347, 0.8868], ["O", 0.6441, 0.8677, 0.8512], ["O", 0.6535, 0.318, 0.638], ["La", 0.078, 0.6501, 0.9332], ["O", 0.4831, 0.8017, 0.744], ["O", 0.653, 0.8353, 0.9625], ["O", 0.4106, 0.024, 0.7432], ["O", 0.655, 0.8142, 0.6383], ["Ga", 0.1085, 0.2268, 0.8426], ["O", 0.1081, 0.9198, 0.7131], ["O", 0.0852, 0.6647, 0.8381], ["Ga", 0.2625, 0.0037, 0.9405], ["Ga", 0.9818, 0.5741, 0.7517], ["La", 0.9783, 0.1466, 0.9319], ["Ga", 0.0384, 0.9121, 0.8899], ["Ga", 0.5578, 0.9922, 0.7627], ["O", 0.2874, 0.4852, 0.7384], ["Ga", 0.5145, 0.3497, 0.6606], ["O", 0.8194, 0.6743, 0.6385], ["O", 0.8041, 0.4346, 0.8583], ["O", 0.2505, 0.7822, 0.6902], ["La", 0.4822, 0.4609, 0.84], ["La", 0.7112, 0.6908, 0.9282], ["O", 0.1773, 0.7125, 0.7506], ["Ga", 0.3091, 0.5018, 0.6636], ["O", 0.9938, 0.4777, 0.965], ["O", 0.7475, 0.8179, 0.6992], ["O", 0.4677, 0.1957, 0.9095], ["O", 0.8661, 0.9178, 0.8968], ["Ga", 0.432, 0.4661, 0.719], ["O", 0.3705, 0.599, 0.856], ["O", 0.1284, 0.4442, 0.6848], ["O", 0.335, 0.6684, 0.6388], ["Ga", 0.5743, 0.8212, 0.7068], ["O", 0.5127, 0.5088, 0.9614], ["O", 0.1643, 0.8498, 0.9659], ["La", 0.3668, 0.3369, 0.9269]]}, "structure_after_r2scan": {"lattice_angstrom": [[9.228, 5.328, 0.0], [-9.228, 5.328, 0.0], [0.0, 0.0, 45.542]], "sites_fractional": [["Si", 0.9994, 0.4993, 0.6011], ["Si", 0.1735, 0.8373, 0.6018], ["Si", 0.0024, 0.0003, 0.6035], ["Si", 0.1661, 0.3327, 0.6012], ["Si", 0.3344, 0.6668, 0.6018], ["Si", 0.3371, 0.1719, 0.6019], ["Si", 0.5025, 0.5016, 0.6011], ["Si", 0.6664, 0.8304, 0.6034], ["Si", 0.5016, 0.003, 0.5998], ["Si", 0.6669, 0.3322, 0.6018], ["Si", 0.8315, 0.6689, 0.6027], ["Si", 0.8327, 0.1655, 0.601], ["C", 0.1678, 0.6666, 0.5883], ["C", 0.3355, 0.0043, 0.5876], ["C", 0.1677, 0.1673, 0.5884], ["C", 0.3341, 0.5004, 0.5885], ["C", 0.5005, 0.8337, 0.5885], ["C", 0.5029, 0.3359, 0.5877], ["C", 0.6671, 0.6673, 0.5877], ["C", 0.8337, 0.9985, 0.5892], ["C", 0.6684, 0.1678, 0.5873], ["C", 0.8333, 0.5014, 0.5888], ["C", 0.0022, 0.8334, 0.5892], ["C", 0.9999, 0.3329, 0.5877], ["Si", 0.1668, 0.6666, 0.5466], ["Si", 0.3333, 0.0009, 0.5463], ["Si", 0.1666, 0.1664, 0.5468], ["Si", 0.3335, 0.5001, 0.5465], ["Si", 0.5002, 0.833, 0.5467], ["Si", 0.5006, 0.3338, 0.5464], ["Si", 0.667, 0.6668, 0.5465], ["Si", 0.8332, 0.9992, 0.5471], ["Si", 0.6669, 0.1669, 0.5461], ["Si", 0.833, 0.5004, 0.5468], ["Si", 0.0003, 0.8332, 0.5471], ["Si", 0.9999, 0.3329, 0.5463], ["C", 0.1667, 0.5, 0.5327], ["C", 0.3333, 0.8333, 0.5327], ["C", 0.1667, 1.0, 0.5327], ["C", 0.3333, 0.3333, 0.5327], ["C", 0.5, 0.6667, 0.5327], ["C", 0.5, 0.1667, 0.5327], ["C", 0.6667, 0.5, 0.5327], ["C", 0.8333, 0.8333, 0.5327], ["C", 0.6667, 1.0, 0.5327], ["C", 0.8333, 0.3333, 0.5327], ["C", 0.0, 0.6667, 0.5327], ["C", 0.0, 0.1667, 0.5327], ["Si", 0.1667, 0.5, 0.4912], ["Si", 0.3333, 0.8333, 0.4912], ["Si", 0.1667, 1.0, 0.4912], ["Si", 0.3333, 0.3333, 0.4912], ["Si", 0.5, 0.6667, 0.4912], ["Si", 0.5, 0.1667, 0.4912], ["Si", 0.6667, 0.5, 0.4912], ["Si", 0.8333, 0.8333, 0.4912], ["Si", 0.6667, 1.0, 0.4912], ["Si", 0.8333, 0.3333, 0.4912], ["Si", 0.0, 0.6667, 0.4912], ["Si", 0.0, 0.1667, 0.4912], ["C", 0.1667, 0.6667, 0.4773], ["C", 0.3333, 0.0, 0.4773], ["C", 0.1667, 0.1667, 0.4773], ["C", 0.3333, 0.5, 0.4773], ["C", 0.5, 0.8333, 0.4773], ["C", 0.5, 0.3333, 0.4773], ["C", 0.6667, 0.6667, 0.4773], ["C", 0.8333, 0.0, 0.4773], ["C", 0.6667, 0.1667, 0.4773], ["C", 0.8333, 0.5, 0.4773], ["C", 0.0, 0.8333, 0.4773], ["C", 0.0, 0.3333, 0.4773], ["Si", 0.1667, 0.6667, 0.4359], ["Si", 0.3333, 0.0, 0.4359], ["Si", 0.1667, 0.1667, 0.4359], ["Si", 0.3333, 0.5, 0.4359], ["Si", 0.5, 0.8333, 0.4359], ["Si", 0.5, 0.3333, 0.4359], ["Si", 0.6667, 0.6667, 0.4359], ["Si", 0.8333, 0.0, 0.4359], ["Si", 0.6667, 0.1667, 0.4359], ["Si", 0.8333, 0.5, 0.4359], ["Si", 0.0, 0.8333, 0.4359], ["Si", 0.0, 0.3333, 0.4359], ["C", 1.0, 0.5, 0.4222], ["C", 0.1667, 0.8333, 0.4222], ["C", 0.0, 0.0, 0.4222], ["C", 0.1667, 0.3333, 0.4222], ["C", 0.3333, 0.6667, 0.4222], ["C", 0.3333, 0.1667, 0.4222], ["C", 0.5, 0.5, 0.4222], ["C", 0.6667, 0.8333, 0.4222], ["C", 0.5, 1.0, 0.4222], ["C", 0.6667, 0.3333, 0.4222], ["C", 0.8333, 0.6667, 0.4222], ["C", 0.8333, 0.1667, 0.4222], ["Si", 1.0, 0.5, 0.3806], ["Si", 0.1667, 0.8333, 0.3806], ["Si", 0.0, 0.0, 0.3806], ["Si", 0.1667, 0.3333, 0.3806], ["Si", 0.3333, 0.6667, 0.3806], ["Si", 0.3333, 0.1667, 0.3806], ["Si", 0.5, 0.5, 0.3806], ["Si", 0.6667, 0.8333, 0.3806], ["Si", 0.5, 1.0, 0.3806], ["Si", 0.6667, 0.3333, 0.3806], ["Si", 0.8333, 0.6667, 0.3806], ["Si", 0.8333, 0.1667, 0.3806], ["C", 0.1667, 0.6667, 0.3667], ["C", 0.3333, 0.0, 0.3667], ["C", 0.1667, 0.1667, 0.3667], ["C", 0.3333, 0.5, 0.3667], ["C", 0.5, 0.8333, 0.3667], ["C", 0.5, 0.3333, 0.3667], ["C", 0.6667, 0.6667, 0.3667], ["C", 0.8333, 0.0, 0.3667], ["C", 0.6667, 0.1667, 0.3667], ["C", 0.8333, 0.5, 0.3667], ["C", 0.0, 0.8333, 0.3667], ["C", 0.0, 0.3333, 0.3667], ["H", 0.1667, 0.6667, 0.3432], ["H", 0.3333, 0.0, 0.3432], ["H", 0.1667, 0.1667, 0.3432], ["H", 0.3333, 0.5, 0.3432], ["H", 0.5, 0.8333, 0.3432], ["H", 0.5, 0.3333, 0.3432], ["H", 0.6667, 0.6667, 0.3432], ["H", 0.8333, 0.0, 0.3432], ["H", 0.6667, 0.1667, 0.3432], ["H", 0.8333, 0.5, 0.3432], ["H", 0.0, 0.8333, 0.3432], ["H", 0.0, 0.3333, 0.3432], ["Si", 0.9961, 0.4934, 0.0005], ["Si", 0.1641, 0.8347, 0.0017], ["Si", 0.995, 0.996, 0.0002], ["Si", 0.1668, 0.3302, 0.9977], ["Si", 0.3312, 0.6702, 0.9982], ["Si", 0.3323, 0.1657, 0.0012], ["Si", 0.5018, 0.5018, 0.998], ["Si", 0.6651, 0.8335, 0.9996], ["Si", 0.4986, 0.0004, 0.0013], ["Si", 0.6633, 0.3311, 0.9997], ["Si", 0.8364, 0.6646, 0.9993], ["Si", 0.828, 0.1649, 0.0004], ["C", 0.1641, 0.6655, 0.0133], ["C", 0.3327, 0.9999, 0.0146], ["C", 0.1647, 0.1647, 0.0134], ["C", 0.3327, 0.5014, 0.0112], ["C", 0.4984, 0.8326, 0.0136], ["C", 0.4983, 0.3349, 0.0134], ["C", 0.668, 0.6671, 0.0125], ["C", 0.8299, 0.9992, 0.0138], ["C", 0.6643, 0.1663, 0.0145], ["C", 0.8309, 0.4969, 0.0137], ["C", 0.9977, 0.8321, 0.0145], ["C", 0.9997, 0.3286, 0.0133], ["Si", 0.1663, 0.6663, 0.055], ["Si", 0.3333, 0.0, 0.0557], ["Si", 0.166, 0.1665, 0.0549], ["Si", 0.333, 0.5001, 0.0541], ["Si", 0.4997, 0.8329, 0.0551], ["Si", 0.4998, 0.3341, 0.055], ["Si", 0.6669, 0.6666, 0.0546], ["Si", 0.8325, 0.9998, 0.0552], ["Si", 0.6665, 0.1667, 0.0555], ["Si", 0.8326, 0.4994, 0.055], ["Si", 0.9992, 0.8329, 0.0555], ["Si", 0.0002, 0.3319, 0.0549], ["C", 0.1667, 0.5, 0.069], ["C", 0.3333, 0.8333, 0.069], ["C", 0.1667, 1.0, 0.069], ["C", 0.3333, 0.3333, 0.069], ["C", 0.5, 0.6667, 0.069], ["C", 0.5, 0.1667, 0.069], ["C", 0.6667, 0.5, 0.069], ["C", 0.8333, 0.8333, 0.069], ["C", 0.6667, 1.0, 0.069], ["C", 0.8333, 0.3333, 0.069], ["C", 0.0, 0.6667, 0.069], ["C", 0.0, 0.1667, 0.069], ["Si", 0.1667, 0.5, 0.1106], ["Si", 0.3333, 0.8333, 0.1106], ["Si", 0.1667, 1.0, 0.1106], ["Si", 0.3333, 0.3333, 0.1106], ["Si", 0.5, 0.6667, 0.1106], ["Si", 0.5, 0.1667, 0.1106], ["Si", 0.6667, 0.5, 0.1106], ["Si", 0.8333, 0.8333, 0.1106], ["Si", 0.6667, 1.0, 0.1106], ["Si", 0.8333, 0.3333, 0.1106], ["Si", 0.0, 0.6667, 0.1106], ["Si", 0.0, 0.1667, 0.1106], ["C", 0.1667, 0.6667, 0.1244], ["C", 0.3333, 0.0, 0.1244], ["C", 0.1667, 0.1667, 0.1244], ["C", 0.3333, 0.5, 0.1244], ["C", 0.5, 0.8333, 0.1244], ["C", 0.5, 0.3333, 0.1244], ["C", 0.6667, 0.6667, 0.1244], ["C", 0.8333, 0.0, 0.1244], ["C", 0.6667, 0.1667, 0.1244], ["C", 0.8333, 0.5, 0.1244], ["C", 0.0, 0.8333, 0.1244], ["C", 0.0, 0.3333, 0.1244], ["Si", 0.1667, 0.6667, 0.1659], ["Si", 0.3333, 0.0, 0.1659], ["Si", 0.1667, 0.1667, 0.1659], ["Si", 0.3333, 0.5, 0.1659], ["Si", 0.5, 0.8333, 0.1659], ["Si", 0.5, 0.3333, 0.1659], ["Si", 0.6667, 0.6667, 0.1659], ["Si", 0.8333, 0.0, 0.1659], ["Si", 0.6667, 0.1667, 0.1659], ["Si", 0.8333, 0.5, 0.1659], ["Si", 0.0, 0.8333, 0.1659], ["Si", 0.0, 0.3333, 0.1659], ["C", 1.0, 0.5, 0.1796], ["C", 0.1667, 0.8333, 0.1796], ["C", 0.0, 0.0, 0.1796], ["C", 0.1667, 0.3333, 0.1796], ["C", 0.3333, 0.6667, 0.1796], ["C", 0.3333, 0.1667, 0.1796], ["C", 0.5, 0.5, 0.1796], ["C", 0.6667, 0.8333, 0.1796], ["C", 0.5, 1.0, 0.1796], ["C", 0.6667, 0.3333, 0.1796], ["C", 0.8333, 0.6667, 0.1796], ["C", 0.8333, 0.1667, 0.1796], ["Si", 1.0, 0.5, 0.2211], ["Si", 0.1667, 0.8333, 0.2211], ["Si", 0.0, 0.0, 0.2211], ["Si", 0.1667, 0.3333, 0.2211], ["Si", 0.3333, 0.6667, 0.2211], ["Si", 0.3333, 0.1667, 0.2211], ["Si", 0.5, 0.5, 0.2211], ["Si", 0.6667, 0.8333, 0.2211], ["Si", 0.5, 1.0, 0.2211], ["Si", 0.6667, 0.3333, 0.2211], ["Si", 0.8333, 0.6667, 0.2211], ["Si", 0.8333, 0.1667, 0.2211], ["C", 0.1667, 0.6667, 0.235], ["C", 0.3333, 0.0, 0.235], ["C", 0.1667, 0.1667, 0.235], ["C", 0.3333, 0.5, 0.235], ["C", 0.5, 0.8333, 0.235], ["C", 0.5, 0.3333, 0.235], ["C", 0.6667, 0.6667, 0.235], ["C", 0.8333, 0.0, 0.235], ["C", 0.6667, 0.1667, 0.235], ["C", 0.8333, 0.5, 0.235], ["C", 0.0, 0.8333, 0.235], ["C", 0.0, 0.3333, 0.235], ["H", 0.1667, 0.6667, 0.2585], ["H", 0.3333, 0.0, 0.2585], ["H", 0.1667, 0.1667, 0.2585], ["H", 0.3333, 0.5, 0.2585], ["H", 0.5, 0.8333, 0.2585], ["H", 0.5, 0.3333, 0.2585], ["H", 0.6667, 0.6667, 0.2585], ["H", 0.8333, 0.0, 0.2585], ["H", 0.6667, 0.1667, 0.2585], ["H", 0.8333, 0.5, 0.2585], ["H", 0.0, 0.8333, 0.2585], ["H", 0.0, 0.3333, 0.2585], ["Ga", 0.7253, 0.3574, 0.7849], ["Ga", 0.961, 0.8883, 0.8153], ["O", 0.2802, 0.2679, 0.8195], ["O", 0.4769, 0.6343, 0.6887], ["Ga", 0.0853, 0.5129, 0.8126], ["Ga", 0.7456, 0.543, 0.7228], ["O", 0.9558, 0.0441, 0.8352], ["O", 0.8571, 0.6483, 0.7587], ["O", 0.4054, 0.8807, 0.8603], ["Ga", 0.6511, 0.142, 0.6636], ["O", 0.5844, 0.471, 0.8896], ["Ga", 0.5045, 0.8442, 0.9428], ["O", 0.9583, 0.7055, 0.8948], ["O", 0.2218, 0.3038, 0.8777], ["O", 0.2578, 0.5907, 0.7957], ["O", 0.5397, 0.626, 0.8025], ["O", 0.5016, 0.7215, 0.9115], ["O", 0.3346, 0.6952, 0.962], ["Ga", 0.6693, 0.6823, 0.6644], ["O", 0.8116, 0.1593, 0.9638], ["Ga", 0.2312, 0.8465, 0.8412], ["O", 0.3335, 0.9716, 0.812], ["O", 0.6021, 0.01, 0.9148], ["O", 0.516, 0.1917, 0.6847], ["O", 0.9897, 0.3866, 0.7421], ["O", 0.3548, 0.3586, 0.6838], ["O", 0.2909, 0.8916, 0.912], ["O", 0.1981, 0.8418, 0.6376], ["O", 0.0138, 0.0037, 0.639], ["Ga", 0.6629, 0.1775, 0.9426], ["O", 0.1608, 0.3403, 0.6378], ["O", 0.5583, 0.1617, 0.8591], ["O", 0.9961, 0.4934, 0.6376], ["O", 0.1153, 0.9228, 0.8519], ["O", 0.1625, 0.058, 0.9157], ["Ga", 0.9176, 0.6292, 0.8565], ["O", 0.6514, 0.3161, 0.9643], ["O", 0.7381, 0.0714, 0.7423], ["O", 0.0801, 0.4765, 0.8959], ["O", 0.5647, 0.9305, 0.8016], ["Ga", 0.8975, 0.3433, 0.8813], ["O", 0.9255, 0.5687, 0.7127], ["La", 0.3159, 0.1445, 0.7828], ["Ga", 0.5233, 0.0526, 0.8251], ["O", 0.5595, 0.9501, 0.6848], ["O", 0.3964, 0.277, 0.737], ["Ga", 0.6886, 0.6209, 0.7804], ["O", 0.7906, 0.8416, 0.788], ["O", 0.655, 0.5113, 0.6856], ["La", 0.0122, 0.6814, 0.6693], ["O", 0.5943, 0.1671, 0.7899], ["La", 0.1691, 0.1082, 0.6758], ["Ga", 0.3213, 0.6464, 0.7594], ["Ga", 0.2025, 0.4656, 0.8707], ["O", 0.5048, 0.0085, 0.6361], ["O", 0.0791, 0.9742, 0.7833], ["Ga", 0.8279, 0.9937, 0.8671], ["O", 0.6056, 0.5727, 0.7414], ["O", 0.5018, 0.5013, 0.638], ["O", 0.9801, 0.9881, 0.9647], ["O", 0.8477, 0.6643, 0.9634], ["Ga", 0.8154, 0.2521, 0.7265], ["O", 0.1713, 0.3174, 0.9612], ["O", 0.3341, 0.1607, 0.9648], ["Ga", 0.4614, 0.0257, 0.8925], ["O", 0.8414, 0.7065, 0.8313], ["O", 0.6207, 0.4356, 0.7979], ["Ga", 0.9822, 0.3342, 0.6585], ["La", 0.9222, 0.9382, 0.7404], ["O", 0.6955, 0.3326, 0.7401], ["O", 0.0705, 0.3708, 0.8385], ["O", 0.8936, 0.1724, 0.8813], ["O", 0.7722, 0.3183, 0.9119], ["O", 0.8208, 0.2613, 0.6865], ["Ga", 0.2487, 0.8651, 0.7239], ["Ga", 0.6361, 0.8158, 0.8113], ["O", 0.8295, 0.1771, 0.6373], ["Ga", 0.5059, 0.2035, 0.7239], ["Ga", 0.1221, 0.36, 0.7213], ["Ga", 0.4837, 0.7688, 0.8746], ["O", 0.5, 0.0028, 0.9646], ["O", 0.0556, 0.1667, 0.7172], ["Ga", 0.389, 0.8456, 0.66], ["O", 0.9236, 0.4701, 0.7894], ["O", 0.3502, 0.1921, 0.6378], ["Ga", 0.6378, 0.33, 0.8875], ["O", 0.6546, 0.8548, 0.8519], ["O", 0.6558, 0.317, 0.638], ["La", 0.0946, 0.6453, 0.9331], ["O", 0.4948, 0.8008, 0.7448], ["O", 0.6555, 0.8325, 0.9629], ["O", 0.4184, 0.0194, 0.7424], ["O", 0.6568, 0.8123, 0.6388], ["Ga", 0.1214, 0.2199, 0.842], ["O", 0.1156, 0.9197, 0.7129], ["O", 0.0929, 0.653, 0.8395], ["Ga", 0.2667, 0.001, 0.941], ["Ga", 0.9903, 0.5716, 0.7516], ["La", 0.9755, 0.1389, 0.9327], ["Ga", 0.0517, 0.9087, 0.8906], ["Ga", 0.566, 0.9917, 0.7627], ["O", 0.2964, 0.4836, 0.7388], ["Ga", 0.5175, 0.3459, 0.6605], ["O", 0.8222, 0.6718, 0.639], ["O", 0.8109, 0.4287, 0.8592], ["O", 0.2595, 0.7807, 0.6901], ["La", 0.4913, 0.4612, 0.84], ["La", 0.7154, 0.6873, 0.9291], ["O", 0.1857, 0.7112, 0.7501], ["Ga", 0.3187, 0.4995, 0.663], ["O", 0.995, 0.4798, 0.9653], ["O", 0.7558, 0.8155, 0.6997], ["O", 0.4795, 0.1906, 0.9117], ["O", 0.8771, 0.9129, 0.8971], ["Ga", 0.44, 0.4629, 0.7193], ["O", 0.3776, 0.5943, 0.8565], ["O", 0.1373, 0.4431, 0.6847], ["O", 0.3383, 0.6662, 0.6391], ["Ga", 0.5828, 0.8192, 0.7069], ["O", 0.5113, 0.5052, 0.9615], ["O", 0.1655, 0.8455, 0.9656], ["La", 0.3685, 0.331, 0.9273]]}, "definitions": "The barrier for holes is the channel's valence edge less the insulator's, and that for electrons is the insulator's conduction edge less the channel's. By our own rule, the glass's valence edge passes over one filled level for every 20 anions, which in oxides usually puts it 0.2 to 0.7 eV under the highest, and with nitrogen can put it further. Its conduction edge passes over up to as many empty levels that are spread over fewer than ten atoms.", "run_times": ["r²SCAN and HSE06 on the channel's crystal (8 atoms): 8 s on 16 vCPUs (Intel Xeon).", "melt, quench and vibrations of the glass with PET-MAD, 6 runs (115 atoms): 2,805 to 3,115 s each on 4 vCPUs (AMD EPYC).", "r²SCAN relaxation of the glass in the DFT code, 6 runs (115 atoms): 160 to 260 s each on 16 vCPUs (AMD EPYC, Intel Xeon).", "levels of the glass in the DFT code, once with HSE06 and twice with dielectric-dependent PBE0, 6 runs (115 atoms): 448 to 508 s each on 16 vCPUs (AMD EPYC).", "melt and quench of the insulator on the channel with PET-MAD, 10 runs (290 atoms): 1,436 to 1,788 s each on 16 vCPUs (AMD EPYC).", "r²SCAN relaxation of the stack in the DFT code, 10 runs (386 atoms): 267 to 905 s each on 16 vCPUs (AMD EPYC, Intel Xeon)."]}